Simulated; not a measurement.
{"formula": "BaBr2", "space_group": "Pnma", "property": "the gap and the moments in a hybrid functional", "method": {"name": "a hybrid functional, starting from the crystal as relaxed in r²SCAN+rVV10", "program": "dft", "settings": {"hybrid": "PBE0"}, "run_in": "PBE0", "as_run": ["The DFT code calculated the crystal as relaxed in r²SCAN+rVV10, with no atom moved, in PBE0, which has 25% exact exchange at every range, with the rest of exchange and correlation from PBE."], "in_general": "Bands and any moments are made self-consistent in the hybrid from the ground state's magnetic order, with atoms held and without spin–orbit coupling. The less a crystal screens, the more exact exchange it needs. In our tests against 125 nonmagnetic solids' measured gaps, HSE06 was mostly nearer where PBE0 gave under 5 eV, which averaged 0.5 too wide. PBE0 was nearer above. Beyond 6.5 eV both fell short. The DFT code gives the levels and the moments, and our own scripts find the band edges among them."}, "notes": ["The DFT code calculated the crystal as relaxed in r²SCAN+rVV10, with no atom moved, in PBE0, which has 25% exact exchange at every range, with the rest of exchange and correlation from PBE."], "values": {"band_gap_by_PBE0_in_eV": 6.06}, "structure": {"cell": {"a": 8.232, "b": 4.932, "c": 9.921}, "sites": [["Ba", "4c", 0.2487, 0.25, 0.1199], ["Br", "4c", 0.0292, 0.25, 0.8294], ["Br", "4c", 0.1438, 0.25, 0.4312]], "relaxed_in": "r²SCAN+rVV10", "starting_structure": "a measured one from the Crystallography Open Database"}, "notes_on_the_results": {"notes": ["Band gap (PBE0): 6.06 eV, direct, at Γ. r²SCAN+rVV10's own gap is 4.66 eV, and direct."]}, "run_times": {"this_calculation": ["PBE0 single point with band energies (12 atoms, 16 k-points, bands at 5 k-points): 96 s on 16 vCPUs (Intel Xeon)."]}}